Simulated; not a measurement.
{"formula": "LaPd2As2", "space_group": "I4/mmm", "property": "phonon spectrum", "method": {"name": "harmonic phonons by finite displacements in r²SCAN", "program": "The DFT code for the forces and phonopy 4.13 for the interpolation, with our own scripts for the force constants and sums", "known_error": "In our tests on crystals that r²SCAN makes metals without moments, the entropy at 298 K was typically 2% from the measured one and at worst 13% too low (13 crystals), the highest optical frequency at Γ, without any longitudinal shift, typically 4% and at worst 14% (14), and the zone's boundary wasn't tested."}, "notes": ["The force constants are from frozen waves at 10 distinct wavevectors, on a superlattice that is at least 12 Å across. The softest waves were calculated again with more k-points.", "The electrons are smeared by 0.15 eV, which weakens any anomaly that comes from the Fermi surface.", "The sums over the modes are given whether or not the crystal survives to each temperature, and leave out anharmonicity, thermal expansion and the electrons' part.", "The k-points can move a metal's low modes far: in our tests a denser mesh raised one by half in one metal, and made a large imaginary one real in another.", "An instability that the Fermi surface causes between the calculated wavevectors could be missed, as could a weak one to a uniform strain.", "The Debye temperature is that of a Debye spectrum with the same mean frequency, and can lie far from the usual one, which rests on the sound waves.", "The dispersion's lines are in the reciprocal axes of the conventional cell, and run from Γ up to the wave that doubles the primitive cell. A point with * is interpolated, which is least sure for the lowest branches, and can make a real mode imaginary.", "Wavevectors q are in the reciprocal axes of the conventional cell.", "The remaining notes are on the crystal's structure and ground state.", "A real form can lie above another if it is made at high pressure or temperature. DFT can also misrank two forms, as r²SCAN puts rutile above anatase, and hcp Co above bcc."], "caution": "The crystal's structure or ground state is in some doubt; see the notes after the results.", "values": {"has_imaginary_modes": false, "highest_frequency_cm-1": 232, "optical_frequencies_at_gamma_cm-1": [31, 31, 72, 97, 97, 109, 124, 162, 162, 188, 188, 232], "frequencies_at_zone_boundary_cm-1": {"q = (0, 0, 1)": [26, 26, 46, 46, 83, 87, 87, 89, 89, 153, 162, 162, 185, 185, 213], "q = (1/2, 0, 1/2)": [29, 46, 50, 64, 86, 90, 91, 102, 118, 145, 173, 174, 181, 183, 215], "q = (1/2, 1/2, 0)": [45, 50, 69, 89, 95, 96, 100, 102, 107, 148, 180, 181, 182, 184, 217]}, "dispersion_cm-1": {"(ζ, 0, 0)": {"ζ = 0": [0, 0, 0, 31, 31, 72, 97, 97, 109, 124, 162, 162, 188, 188, 232], "ζ = 1/4*": [25, 32, 37, 56, 61, 81, 96, 101, 104, 131, 164, 167, 182, 188, 227], "ζ = 1/2": [36, 45, 58, 62, 77, 91, 93, 100, 118, 143, 173, 173, 179, 182, 219], "ζ = 3/4*": [35, 46, 48, 61, 80, 82, 87, 97, 107, 149, 166, 169, 182, 185, 214], "ζ = 1": [26, 26, 46, 46, 83, 87, 87, 89, 89, 153, 162, 162, 185, 185, 213]}, "(ζ, ζ, 0)": {"ζ = 0": [0, 0, 0, 31, 31, 72, 97, 97, 109, 124, 162, 162, 188, 188, 232], "ζ = 1/8*": [27, 32, 36, 39, 54, 66, 97, 101, 105, 128, 163, 164, 186, 187, 229], "ζ = 1/4": [34, 49, 58, 62, 69, 89, 97, 98, 103, 136, 168, 171, 182, 185, 223], "ζ = 3/8*": [41, 49, 69, 83, 86, 94, 96, 103, 107, 143, 176, 178, 183, 184, 219], "ζ = 1/2": [45, 50, 69, 89, 95, 96, 100, 102, 107, 148, 180, 181, 182, 184, 217]}, "(0, 0, ζ)": {"ζ = 0": [0, 0, 0, 31, 31, 72, 97, 97, 109, 124, 162, 162, 188, 188, 232], "ζ = 1/4*": [19, 19, 33, 33, 33, 74, 96, 96, 109, 128, 163, 163, 187, 187, 230], "ζ = 1/2": [32, 32, 35, 35, 61, 79, 94, 94, 105, 137, 164, 164, 186, 186, 223], "ζ = 3/4*": [29, 29, 43, 43, 79, 82, 89, 89, 98, 148, 163, 163, 185, 185, 216], "ζ = 1": [26, 26, 46, 46, 83, 87, 87, 89, 89, 153, 162, 162, 185, 185, 213]}}, "density_of_states": {"bin_width_cm-1": 20, "percent_of_modes": [0, 6, 15, 9, 21, 9, 2, 5, 15, 12, 5, 2]}, "mean_frequency_cm-1": 116, "mean_frequency_by_element_cm-1": {"La": 95, "Pd": 87, "As": 156}, "debye_temperature_of_the_mean_frequency_K": 223, "widest_gap_cm-1": 25, "branch_groups": [{"branches": 9, "range_cm-1": [0, 118], "kinetic_energy_percent": {"Pd": 54, "La": 32, "As": 14}}, {"branches": 1, "range_cm-1": [124, 153], "kinetic_energy_percent": {"As": 67, "Pd": 32}}, {"branches": 4, "range_cm-1": [162, 188], "kinetic_energy_percent": {"As": 78, "Pd": 20}}, {"branches": 1, "range_cm-1": [213, 232], "kinetic_energy_percent": {"As": 96}}], "zero_point_energy_meV_per_atom": 21.6, "vibrational_free_energy_meV_per_atom": {"50 K": 20, "100 K": 13, "200 K": -15, "298 K": -54, "600 K": -219, "1000 K": -498}, "vibrational_entropy_J_per_K_mol_atoms": {"50 K": 7.8, "100 K": 18.8, "200 K": 33.8, "298 K": 43.3, "600 K": 60.4, "1000 K": 73.1}, "isochoric_heat_capacity_J_per_K_mol_atoms": {"50 K": 11.9, "100 K": 19.4, "200 K": 23.3, "298 K": 24.2, "600 K": 24.7, "1000 K": 24.9}, "isochoric_specific_heat_at_298_K_J_per_g_K": 0.241, "mean_on_site_force_constant_N_per_m": {"La": 78, "Pd": 61, "As": 120}, "rms_displacement_along_one_axis_at_298_K_Å": {"La": 0.089, "Pd": 0.137, "As": 0.107}, "rms_displacement_along_one_axis_at_0_K_Å": {"La": 0.037, "Pd": 0.049, "As": 0.044}, "rms_displacement_by_axis_at_298_K_Å": {"La": {"c": 0.094, "perpendicular to c": 0.086}, "Pd": {"c": 0.144, "perpendicular to c": 0.134}, "As": {"c": 0.088, "perpendicular to c": 0.115}}}, "measured": ["Measured: Debye temperature 261 K (calorimetric, low-temperature specific heat)."], "structure": {"cell": {"a": 4.338, "c": 10.406}, "sites": [["La", "2a", 0, 0, 0], ["Pd", "4d", 0, 0.5, 0.25], ["As", "4e", 0, 0, 0.3794]], "relaxed_in": "r²SCAN", "starting_structure": "a calculated one from the Materials Project"}, "ground_state": {"method": "r²SCAN", "program": "dft", "energy_above_hull_meV_per_atom": 24, "magnetic_order": "none"}, "notes_on_the_results": {"notes": ["The zone's boundary is listed only where a wave doubles the cell. The softest mode there has 63% of its kinetic energy on Pd and 32% on As, and moves the atoms mostly perpendicular to c. Pd moves furthest.", "The remaining notes are on the crystal's structure and ground state.", "The crystal lies 24 meV per atom above another structure of this formula, one built by analogy with a form of LaNi₂As₂, in space group P4/nmm."]}, "run_times": {"this_property": ["r²SCAN single point, 2 runs (5 atoms): 12 s (2,048 k-points) and 30 s (1,024 k-points) on 4 vCPUs.", "r²SCAN single point, 37 runs: from 17 s (5 atoms, 1,024 k-points) to 99 s (20 atoms, 256 k-points) on 16 vCPUs, summing to 35 min.", "phonopy, phonon spectrum and thermal properties from given force constants (5 atoms): 2 s on 4 vCPUs (AMD EPYC).", "phonopy, phonon density of states from given force constants (5 atoms): 2 s on 4 vCPUs (AMD EPYC).", "phonopy, phonon dispersion from given force constants (5 atoms): 1 s on 4 vCPUs (AMD EPYC).", "Together these used 9.5 vCPU-hours."]}}